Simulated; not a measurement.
{"formula": "K2ThSeS2", "space_group": "C2/m", "property": "effective masses", "method": {"name": "r²SCAN+rVV10 without spin–orbit coupling or phonons, as the bare bands' conductivity masses, averaged over each edge's carriers at 300 K", "program": "The DFT code and BoltzTraP2 26.3.1"}, "notes": ["A carrier's mass is the harmonic mean over directions.", "The distance to the next band is the least at one k-point, among the states within 0.1 eV of the edge.", "In reality an actinide's 5f bands are much changed by spin–orbit coupling and by correlation, which are left out, so the figures for any edge that is made of them are only a rough guide.", "Coordinates of k are in the reciprocal axes of the conventional cell.", "The remaining notes are on the crystal's structure and ground state.", "The gap in r²SCAN+rVV10 is typically 20 to 30% too narrow, by our tests."], "caution": "Some of these results are doubtful; see the notes after them.", "values": {"electron_mass_mₑ": 0.93, "electron_masses_by_direction_mₑ": {"at 10° from [101]": 0.75, "along b": 0.89, "at 7° from [10−1]": 1.3}, "electron_density_of_states_mass_mₑ": 1.2, "effective_density_of_conduction_states_at_300_K_per_cm3": 3.2e+19, "conduction_bottom_at": "zone-boundary point k = (0, 1, 0)", "distance_to_the_next_conduction_band_eV": 0.21, "hole_mass_mₑ": 3.5, "hole_masses_by_direction_mₑ": {"at 5° from [101]": 2.7, "along b": 2.8, "at 3° from [10−1]": 7.3}, "hole_density_of_states_mass_mₑ": 4.0, "effective_density_of_valence_states_at_300_K_per_cm3": 2e+20, "valence_top_at": "Γ", "distance_to_the_next_valence_band_eV": 0.0}, "structure": {"cell": {"a": 7.461, "b": 12.997, "c": 7.827, "beta": 109.2}, "sites": [["K", "2a", 0, 0, 0], ["K", "2d", 0, 0.5, 0.5], ["K", "4g", 0, 0.3378, 0], ["Th", "4h", 0, 0.1721, 0.5], ["Se", "4i", 0.2124, 0, 0.7196], ["S", "8j", 0.2424, 0.1845, 0.291]], "relaxed_in": "r²SCAN+rVV10", "starting_structure": "a calculated one, made by putting other elements into a structure from the Materials Project or the Crystallography Open Database and relaxing it with the learned potential PET-OMat"}, "ground_state": {"method": "r²SCAN+rVV10", "program": "dft", "energy_above_hull_meV_per_atom": 6, "magnetic_order": "none"}, "notes_on_the_results": {"on_the_method": {"known_error": "We have no test on bands as narrow as its holes', whose masses depend strongly on the functional, and whose real carriers often hop as small polarons."}}, "run_times": {"this_property": ["r²SCAN+rVV10 single point with band energies, 5 runs (12 atoms, 3×3×3 k-mesh): from 5 s (bands at 53 k-points) to 20 s (bands at 266 k-points) on 16 vCPUs, summing to 72 s.", "BoltzTraP2, band interpolation and Boltzmann transport (12 atoms, 9 bands, 575 irreducible k-points): 7 s on 4 vCPUs (AMD EPYC).", "Together these used 20 vCPU-minutes."]}}